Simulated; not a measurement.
{"formula": "SrCaCuGe2Si", "space_group": "Fmmm", "property": "electric field gradients and quadrupole couplings", "method": {"name": "r²SCAN", "program": "dft", "known_error": "In our tests on 74 crystals, 83 quadrupole couplings of various elements lay typically 10% from the measured ones, and within 25% four times in five, though small ones can be far off."}, "notes": ["The gradients are for atoms at rest. Vzz is the tensor's principal value of largest size. A coupling is the size of eQVzz/h, for the isotope's tabulated quadrupole moment Q (Stone, IAEA, INDC(NDS)-0833, 2021)."], "caution": "Some of these results are doubtful; see the notes after them.", "structure": {"cell": {"a": 8.247, "b": 9.026, "c": 14.378}, "sites": [["Sr", "8f", 0.25, 0.25, 0.25], ["Ca", "8h", 0, 0.2432, 0], ["Cu", "8i", 0, 0, 0.329], ["Ge", "16n", 0.244, 0, 0.4152], ["Si", "8i", 0, 0, 0.1673]], "relaxed_in": "r²SCAN", "starting_structure": "a calculated one from the Open Quantum Materials Database"}, "values": {"sites": {"Sr": {"Vzz_1e21_V_per_m2": 0.78, "asymmetry": 0.37, "isotope": "87Sr", "quadrupole_coupling_size_MHz": 5.72, "highest_NQR_line_MHz": 0.942}, "Ca": {"Vzz_1e21_V_per_m2": -0.24, "asymmetry": 0.74, "isotope": "43Ca", "quadrupole_coupling_size_MHz": 0.238, "highest_NQR_line_MHz": 0.048}, "Cu": {"Vzz_1e21_V_per_m2": 4.91, "asymmetry": 0.26, "Vzz_axis": "along b", "isotope": "63Cu", "quadrupole_coupling_size_MHz": 26.1, "highest_NQR_line_MHz": 13.2}, "Ge": {"Vzz_1e21_V_per_m2": 4.74, "asymmetry": 0.69, "isotope": "73Ge", "quadrupole_coupling_size_MHz": 22.5, "highest_NQR_line_MHz": 3.6}, "Si": {"Vzz_1e21_V_per_m2": 2.62, "asymmetry": 0.21}}}, "ground_state": {"method": "r²SCAN", "program": "dft", "energy_above_hull_meV_per_atom": 27, "magnetic_order": "none"}, "notes_on_the_results": {"notes": ["By Löwdin's projections, Cu's d orbitals hold 9.72 electrons, and dxy + dx²−y² − (dxz + dyz)/2 − dz² is −0.06, with z along the axis of Vzz. These counts move charge from anions to cations, so they compare only between sites with like neighbours, and to about 0.03 electron. A positive imbalance makes Vzz more positive, but uneven p orbitals, which aren't counted, often outweigh it.", "At Sr, Ca, Ge and Si, a coarser mesh of k-points may change the gradient by up to a quarter, or by 0.04 × 10²¹ V/m² where it is small."]}, "run_times": {"this_property": ["r²SCAN single point with electric field gradients, 2 runs (12 atoms): 11 s (360 k-points) and 20 s (720 k-points) on 16 vCPUs (Intel Xeon).", "r²SCAN single point (12 atoms, 360 k-points): 19 s on 16 vCPUs (Intel Xeon).", "Together these used 13 vCPU-minutes."]}}